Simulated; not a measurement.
{"formula": "Ba13Sn8Si6As22", "space_group": "I-42m", "property": "spin–orbit splittings at the band edges", "method": {"name": "r²SCAN with spin–orbit coupling", "program": "dft", "known_error": "In our tests on 11 semiconductors with no atom heavier than tellurium, r²SCAN's split-off energies were typically 5% under the measured ones (in Carrier and Wei, arXiv:cond-mat/0403409), while its gaps are usually too narrow, and its spin splittings have had only one test against measurement (Sakano et al., arXiv:1205.3005)."}, "notes": ["The bands, and so the gap, were made self-consistent with spin–orbit coupling, with no atom moved.", "Coordinates of k are in the reciprocal axes of the conventional cell."], "caution": "The crystal's structure or ground state is in some doubt; see the notes after the results.", "structure": {"cell": {"a": 14.488, "c": 13.624}, "sites": [["Ba", "2a", 0, 0, 0], ["Ba", "8i", 0.1675, 0.1675, 0.326], ["Ba", "16j", 0.1255, 0.367, 0.5844], ["Sn", "16j", 0.0497, 0.2279, 0.8334], ["Si", "4d", 0, 0.5, 0.25], ["Si", "8i", 0.0846, 0.0846, 0.5994], ["As", "4e", 0, 0, 0.2844], ["As", "8g", 0.1868, 0, 0.5], ["As", "8i", 0.1695, 0.1695, 0.9738], ["As", "8i", 0.1791, 0.1791, 0.6981], ["As", "16j", 0.0922, 0.3982, 0.3444]], "relaxed_in": "r²SCAN+rVV10", "starting_structure": "a measured one from the Crystallography Open Database"}, "values": {"r²SCAN_gap_without_the_coupling_eV": 0.95, "r²SCAN_gap_with_the_coupling_eV": 0.93, "valence_top_at": "near k = (0.54, 0.46, 0)", "conduction_bottom_at": "zone-boundary point k = (1, 0, 0)", "valence_spin_splitting_meV": 7, "valence_spin_splitting_coefficient_α_eV_Å": 0.17, "conduction_spin_splitting_meV": 0, "conduction_spin_splitting_coefficient_α_eV_Å": "under 0.05"}, "ground_state": {"method": "r²SCAN+rVV10", "program": "dft", "energy_above_hull_meV_per_atom": 0, "magnetic_order": "none"}, "notes_on_the_results": {"notes": ["Without the coupling, the valence edge at the zone-boundary point k = (0.5, 0.5, 0) has three levels within 136 meV. With it, the second pair of levels there lies 78 meV lower than the first, and the third 154 meV lower. The closest fit to one threefold level has a split-off energy of 57 meV. That doesn't count as a value, since unrelated levels can fit an energy so far under their spread by chance.", "Without the coupling, the conduction edge isn't a threefold level that lies clear of the other bands, so it gets no split-off energy.", "Spins at the valence edge: the band's two branches lie 6.7 meV apart. The edge lies 0.026 Å⁻¹ from the zone-boundary point k = (0.5, 0.5, 0), where time reversal makes them meet, and 1.2 meV higher than the band there. Near that point they part by 2αk, with a linear coefficient α of 0.17 eV Å along [1 1 0], 0.13 along [1 −1 0], and next to nothing at right angles to both. The spins turn the opposite way to k as k goes round the point, in Dresselhaus's pattern. Their component along any one axis makes up at most 71% of their squared length, with each direction of k weighted by its splitting squared. The points that are equivalent to it, or nearly, have other axes, and over them all the share is 50%. Rashba's pattern makes up 5% of the spins' squared length, with the same weights.", "Spins at the conduction edge: the band's two branches lie within 1 meV of each other. Near the zone-boundary point k = (1, 0, 0) they have no splitting that is linear in k, or one with a coefficient under 0.05 eV Å. The fit gives about 0.010, which is too small to be resolved here.", "The remaining notes are on the crystal's structure and ground state.", "At its size, the gap in r²SCAN+rVV10 is typically 20 to 40% too narrow, by our tests, and can be under half the real one."]}, "run_times": {"this_property": ["r²SCAN single point (49 atoms, 2×2×2 k-mesh): 42 s on 4 vCPUs (AMD EPYC).", "r²SCAN single point (49 atoms, 3×3×3 k-mesh): 23 s on 16 vCPUs (AMD EPYC).", "r²SCAN single point with band energies, 3 runs (49 atoms, 2×2×2 k-mesh): from 47 s (bands at 15 k-points) to 87 s (bands at 30 k-points) on 16 vCPUs (AMD EPYC), summing to 3.6 min.", "r²SCAN+SOC single point with band energies (49 atoms, 2×2×2 k-mesh, with a search for the band edges over many further k-points): 9.6 min on 16 vCPUs (AMD EPYC).", "Together these used 3.7 vCPU-hours."]}}